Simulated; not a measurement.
{"formula": "Ba2ZnReO6", "space_group": "Fm-3m", "property": "relaxed structure and formation energy", "method": {"name": "r²SCAN", "program": "dft", "known_error": "On oxides and halides in our tests, it missed measured formation enthalpies by 0.07 eV per atom and volumes by 1% on average. Its competing phases and elements may have used any of our builds. Put on one zero, their energies agreed within 0.13 meV per atom in nine of ten, but about one magnetic run in fifty ended in another state."}, "notes": ["The values with spin–orbit coupling rest on a further run, with no atom moved and the spins started along c. All the others leave it out.", "The hull is built from a list of measured and predicted phases of these elements, in the same method. Most of those were relaxed by a learned potential and then loosely by DFT, which in a few left the potential's cell as it was.", "In our tests the cohesive energies of 22 transition metals missed by 0.4 eV per atom on average, and a compound carries its elements' errors in proportion.", "The formation energy is relative to bcc Ba, hcp Zn, hcp Re and O₂ molecules.", "Our list of phases has no other structure of this formula, so none was compared.", "The magnetic orders were compared without spin–orbit coupling, which is strong on Re, and can change which is lowest.", "r²SCAN can choose the wrong magnetic order, or give one to a crystal that really has none."], "caution": "Some of these results are doubtful; see the notes after them.", "values": {"formation_energy_eV_per_atom": -2.401, "energy_above_hull_meV_per_atom": 3, "cohesive_energy_eV_per_atom": 5.41, "band_gap_eV": 0.16, "gap_is_direct": false, "least_direct_gap_eV": 0.18, "density_g_per_cm3": 7.77, "volume_Å3_per_atom": 13.29, "magnetic_order": "ferromagnetic", "kind_of_order_is_decided_in_this_method": true, "net_moment_μB_per_formula_unit": 1.0, "formation_energy_with_spin_orbit_eV_per_atom": -2.398, "band_gap_with_spin_orbit_eV": 0.12, "dimensions_of_bonding": 3, "is_polar": false, "nearest_neighbours_Å": {"Re–O": 1.93, "Zn–O": 2.13, "Ba–O": 2.87}, "neighbours": {"Ba": "12 O at 2.87 Å [BaO₁₂ cuboctahedron]", "Zn": "6 O at 2.13 Å [ZnO₆ octahedron]", "Re": "6 O at 1.93 Å [ReO₆ octahedron]", "O": "1 Re at 1.93 Å, 1 Zn at 2.13 Å (Re–O–Zn 180°) and 4 Ba at 2.87 Å"}, "shortest_distances_of_other_pairs_Å": {"Ba–Zn": 3.51, "Ba–Re": 3.51}, "lowest_mixture_of_other_formulas": [{"formula": "Ba4ZnRe2O12", "space_group": "R-3m", "share_of_atoms": 0.532, "formation_energy_eV_per_atom": -2.511, "structure_is_from": "OQMD"}, {"formula": "Ba11Re4O24", "space_group": "I4_1/a", "share_of_atoms": 0.312, "formation_energy_eV_per_atom": -2.668, "structure_is_by_analogy": true}, {"formula": "ZnO", "space_group": "P6_3mc", "share_of_atoms": 0.144, "formation_energy_eV_per_atom": -1.636, "structure_is_from": "the Materials Project"}, {"formula": "Re", "share_of_atoms": 0.012}], "energy_above_that_mixture_meV_per_atom": 3}, "measured": ["The measured magnetic order is ferromagnetic, with canted moments, at low temperature (quoted by Isah et al., arXiv:2509.04071, 2025).", "The measured net moment is about 0.24 μB per formula unit, the net moment of a canted ferromagnet, at 2 K, by SQUID magnetometry, on a polycrystal (da Cruz Pinha Barbosa et al., Chemistry of Materials, 2022).", "The measured Curie temperature is 16 K, from the susceptibility's derivative, on a polycrystal (da Cruz Pinha Barbosa et al., Chemistry of Materials, 2022).", "A real order can be non-collinear, or repeat over a longer distance than any of the few arrangements that are calculated.", "A measured moment includes the orbital part, which a calculation without spin–orbit coupling leaves out.", "Measured: net moment 0.024 μB/atom (roughly, the net moment of a canted ferromagnet, at 2 K, by SQUID magnetometry, on a polycrystal).", "Measured: saturation moment per atom 0.024 μB (powder, 2 K, SQUID magnetometry)."], "structure": {"cell": {"a": 8.102}, "sites": [["Ba", "8c", 0.25, 0.25, 0.25], ["Zn", "4a", 0, 0, 0], ["Re", "4b", 0.5, 0.5, 0.5], ["O", "24e", 0.2623, 0, 0]], "relaxed_in": "r²SCAN", "before_relaxation": {"source": "a calculated one from the Materials Project", "space_group": "Fm-3m", "cell": {"a": 8.212}, "sites": [["Ba", "8c", 0.25, 0.25, 0.25], ["Zn", "4a", 0, 0, 0], ["Re", "4b", 0.5, 0.5, 0.5], ["O", "24e", 0.2625, 0, 0]]}}, "notes_on_the_results": {"notes": ["A learned potential took the relaxation's first steps, and DFT finished it. Its relaxation looked for no distortion of lower symmetry, except any that an order of spins or orbitals brings. A separate calculation of its harmonic phonons, in the same method, gave an imaginary mode. That may mean that the crystal would distort at 0 K, but in a metal or a magnet it can also be only an error of that calculation. These values are for the structure as given.", "Through its 12 O, Ba shares faces with 6 Ba, 4 Zn and 4 Re, and corners with 12 Ba. Through its 6 O, Zn shares faces with 8 Ba, and corners with 6 Re. Through its 6 O, Re shares faces with 8 Ba, and corners with 6 Zn.", "The relaxed crystal is itself among the listed phases, one from the Materials Project, and the Materials Project or the COD lists a sample in its space group.", "A distortion to a lower symmetry strains the crystal by up to 0.5% and shifts atoms by up to 0.01 Å, which is averaged out in the structure that is given.", "The band gap is indirect, from a point near k = (0.46, 0.46, 0) to a point near k = (0.52, 0.32, 0.32). At their nearest, the two edges' k-points lie 0.27 Å⁻¹ apart. Both edges of the gap belong to the majority spin. The least direct gap within one spin lies at a point near k = (0.52, 0.32, 0.32). Here k is in the reciprocal axes of the conventional cell.", "Spin–orbit coupling changes the gap by at most a third, and on average narrows the direct gaps by under a third of the least one, so the bands are taken not to be inverted by it.", "Without a U, the gap in r²SCAN of a compound with moments on an open d shell can be several times too narrow."]}, "run_times": {"relaxation_and_ground_state": ["r²SCAN single point, 15 runs: from 4 s (10 atoms, 5×5×5 k-mesh, spin-polarised, light settings) to 29 s (10 atoms, 9×9×9 k-mesh, spin-polarised) on 4 vCPUs, summing to 3.4 min.", "r²SCAN single point, 4 runs (20 atoms, spin-polarised): from 10 s (108 k-points, light settings) to 16 s (160 k-points) on 16 vCPUs (AMD EPYC), summing to 53 s.", "r²SCAN relaxation, 2 runs (10 atoms, spin-polarised): 16 s (7×7×7 k-mesh, 5 steps) and 35 s (5×5×5 k-mesh, 8 steps) on 4 vCPUs (Intel Xeon).", "r²SCAN relaxation, 2 runs (spin-polarised): 11 s (10 atoms, 7×7×7 k-mesh, 2 steps) and 20 s (20 atoms, 150 k-points, 7 steps) on 16 vCPUs (AMD EPYC).", "r²SCAN single point with band energies (10 atoms, 7×7×7 k-mesh, bands at 114 k-points, spin-polarised): 16 s on 16 vCPUs (AMD EPYC).", "r²SCAN single point with band energies, 3 runs (10 atoms, spin-polarised): from 15 s (108 k-points, bands at 15 k-points) to 28 s (7×7×7 k-mesh, bands at 24 k-points) on 4 vCPUs (AMD EPYC), summing to 66 s.", "r²SCAN+SOC single point with band energies, 2 runs (10 atoms, 108 k-points): 37 s (bands at 15 k-points) and 1.8 min (with a search for the band edges over many further k-points) on 16 vCPUs (AMD EPYC).", "Together these used 87 vCPU-minutes."]}}